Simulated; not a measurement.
{"formula": "Mg2ZnIn", "space_group": "I4/mmm", "property": "Bader charges", "method": {"name": "r²SCAN, with Bader's analysis of the density", "program": "our DFT code", "known_error": "In our tests on over 100 crystals, our DFT code's and VASP's mean charges of an element differed by 0.01 e in the median, and by about 0.3 e at most, in perchlorates, where our DFT code's match a calculation with all the electrons."}, "notes": ["A Bader charge is not an oxidation state: in a salt it's usually smaller, and in an alloy it also counts how the atoms share the space.", "Our own script averages the atoms' charges, and gives any maximum of the density on a bond between two like atoms of a non-metal or metalloid to those atoms.", "Electrons between the atoms, as in an electride, count as an atom's unless the density has a maximum there."], "caution": "The crystal's structure or ground state is in some doubt; see the notes after the results.", "structure": {"cell": {"a": 4.351, "c": 8.465}, "sites": [["Mg", "4d", 0, 0.5, 0.25], ["Zn", "2a", 0, 0, 0], ["In", "2b", 0, 0, 0.5]], "relaxed_in": "r²SCAN", "starting_structure": "a calculated one from the Alexandria database"}, "values": {"mean_charges_e": {"Mg": 1.46, "Zn": -1.19, "In": -1.74}, "mean_basin_volumes_Å3": {"Mg": 7.4, "Zn": 27.9, "In": 37.5}}, "ground_state": {"method": "r²SCAN", "program": "our DFT code", "energy_above_hull_meV_per_atom": 69, "magnetic_order": "none"}, "notes_on_the_results": {"notes": ["The remaining notes are on the crystal's structure and ground state.", "Another structure of this formula, one from Alexandria in space group P4/mmm, lies 14 meV per atom below the crystal."]}, "run_times": {"this_property": ["Our DFT code, r²SCAN single point with Bader charges (4 atoms, 15×15×15 k-mesh): 14 s on 4 vCPUs (Intel Xeon)."]}}